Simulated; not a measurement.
{"formula": "CoPd8", "space_group": "I4/mmm", "property": "Bader charges", "method": {"name": "r²SCAN, with Bader's analysis of the density", "program": "our DFT code", "known_error": "In our tests on over 100 crystals, our DFT code's and VASP's mean charges of an element differed by 0.01 e in the median, and by about 0.3 e at most, in perchlorates, where our DFT code's match a calculation with all the electrons."}, "notes": ["A Bader charge is not an oxidation state: in a salt it's usually smaller, and in an alloy it also counts how the atoms share the space.", "Our own script averages the atoms' charges, and gives any maximum of the density on a bond between two like atoms of a non-metal or metalloid to those atoms.", "Electrons between the atoms, as in an electride, count as an atom's unless the density has a maximum there.", "The remaining notes are on the crystal's structure and ground state.", "r²SCAN can give a metal moments that are too large, or that the real one lacks, and can choose the wrong order."], "structure": {"cell": {"a": 8.248, "c": 3.873}, "sites": [["Co", "2a", 0, 0, 0], ["Pd", "8h", 0.3368, 0.3368, 0], ["Pd", "8i", 0.3296, 0, 0]], "relaxed_in": "r²SCAN", "starting_structure": "a calculated one from the Open Quantum Materials Database"}, "values": {"mean_charges_e": {"Co": 0.64, "Pd": -0.08}, "mean_basin_volumes_Å3": {"Co": 10.9, "Pd": 15.1}}, "ground_state": {"method": "r²SCAN", "program": "our DFT code", "energy_above_hull_meV_per_atom": 0, "magnetic_order": "ferromagnetic"}, "run_times": {"this_property": ["Our DFT code, r²SCAN single point with Bader charges (9 atoms, 648 k-points, spin-polarised): 96 s on 4 vCPUs (AMD EPYC)."]}}